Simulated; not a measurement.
{"formula": "Ba2SiTe5", "space_group": "Cm", "property": "band gap under pressure", "method": {"name": "r²SCAN+rVV10, from cells of slightly less and more volume with the shape and atoms relaxed, at 0 K", "program": "dft", "known_error": "In our tests of r²SCAN on nine mostly stiff crystals without moments, the gap's dE/d ln V was on average 1.0 eV from the measured one and its dE/dP 7 meV per GPa, though a soft crystal's error per GPa can be many times that."}, "notes": ["The slopes leave out spin–orbit coupling, which can change them."], "caution": "Some of these results are doubtful; see the notes after them.", "structure": {"cell": {"a": 9.238, "b": 11.226, "c": 6.722, "beta": 117.87}, "sites": [["Ba", "4b", 0, 0.2452, 0], ["Si", "2a", 0.4113, 0, 0.2884], ["Te", "2a", 0.2232, 0, 0.8744], ["Te", "2a", 0.7337, 0, 0.9772], ["Te", "2a", 0.7239, 0, 0.3816], ["Te", "4b", 0.3859, 0.1977, 0.4349]], "relaxed_in": "r²SCAN+rVV10", "starting_structure": "a calculated one from the Alexandria database"}, "values": {"gap_slope_with_pressure_meV_per_GPa": null, "gap_slope_with_log_volume_eV": null, "least_direct_gap_slope_with_log_volume_eV": null, "hydrostatic_bulk_modulus_GPa": null}, "ground_state": {"method": "r²SCAN+rVV10", "program": "dft", "energy_above_hull_meV_per_atom": 79, "band_gap_eV": 0.4, "band_gap_with_spin_orbit_eV": 0.35, "magnetic_order": "none"}, "notes_on_the_results": {"notes": ["Under pressure the cell shears or folds, by up to 2.7%, so no slope is given.", "Its elastic constants didn't settle whether the structure is mechanically stable, and these results are for it with its symmetry kept.", "The remaining notes are on the crystal's structure and ground state.", "The crystal's relaxation moved far from the starting structure.", "The crystal lies 79 meV per atom above another structure of this formula, one built by analogy with a form of Ba₂SnTe₅, in space group Pnma.", "In r²SCAN+rVV10, a gap as narrow as this crystal's is often half the real one, or less."]}, "run_times": {"this_property": ["r²SCAN+rVV10 relaxation in a fixed cell, 5 runs (8 atoms, 144 k-points): from 13 s (3 steps) to 31 s (6 steps) on 16 vCPUs, summing to 1.7 min."]}}